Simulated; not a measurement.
{"formula": "MgHf2Ir2", "space_group": "P4/mbm", "property": "plasma frequency and Fermi velocity", "method": {"name": "r²SCAN", "program": "The DFT code and BoltzTraP2 26.3.1", "known_error": "In our tests on 28 metals, its plasma frequencies missed the measured ones by 13% in the median and were mostly too high, most of all in the magnets Fe and FeSn, at 1.7 and 2.6 times the measured."}, "notes": ["BoltzTraP2 interpolated the bands from 735 irreducible k-points. The sums over the Fermi surface are at 300 K, without spin–orbit coupling. The plasma frequency is Drude's, unscreened. All electrons are taken to have one mean free path λ, which isn't calculated. Correlations that make electrons heavier are left out."], "structure": {"cell": {"a": 7.741, "c": 3.111}, "sites": [["Mg", "2a", 0, 0, 0], ["Hf", "4h", 0.1544, 0.6544, 0.5], ["Ir", "4g", 0.3589, 0.8589, 0]], "relaxed_in": "r²SCAN", "starting_structure": "a calculated one from the Alexandria database"}, "values": {"plasma_frequency_eV": 4.33, "rms_fermi_velocity_1e5_m_per_s": 5.04, "resistivity_times_mean_free_path_1e-16_ohm_m2": 14.0, "lowest_plasma_frequency_eV": 3.37, "highest_plasma_frequency_eV": 4.74, "resistivity_times_mean_free_path_along_best_axis_1e-16_ohm_m2": 12.0, "resistivity_times_mean_free_path_along_worst_axis_1e-16_ohm_m2": 20.9}, "ground_state": {"method": "r²SCAN", "program": "dft", "energy_above_hull_meV_per_atom": 56, "magnetic_order": "none"}, "notes_on_the_results": {"notes": ["The plasma frequency is 4.74 eV in the ab plane and 3.37 along c, with a root mean square of 4.33. On their own k-mesh, these sums have 0.53 states per eV and atom at the Fermi level.", "The resistivity times λ is 12.0 × 10⁻¹⁶ Ω m² in the ab plane and 20.9 along c, with a harmonic mean of 14.0."]}, "run_times": {"this_property": ["r²SCAN single point with band energies (10 atoms, 252 k-points, bands at 54 k-points): 34 s on 4 vCPUs (Intel Xeon).", "r²SCAN single point with band energies, 6 runs (10 atoms, 252 k-points): from 10 s (bands at 120 k-points) to 34 s (bands at 735 k-points) on 16 vCPUs (Intel Xeon), summing to 2.3 min.", "BoltzTraP2, band interpolation and Boltzmann transport, 4 runs (10 atoms, 6 bands): from 6 s (54 irreducible k-points) to 10 s (735 irreducible k-points) on 4 vCPUs (AMD EPYC), summing to 29 s.", "Together these used 41 vCPU-minutes."]}}